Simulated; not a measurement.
{"formula": "BaYFe2O5", "space_group": "Pmma", "property": "altermagnetism and spin splitting", "method": {"name": "r²SCAN+U (U = 2.5 eV on Fe)", "program": "dft", "known_error": "Its classing of a given order agreed with a second analysis for all 137 antiferromagnets in our tests, so it is as sure as the calculated order and structure."}, "notes": ["These values belong to the calculated collinear order, which may well not be the real one, and another order would have others.", "The remaining notes are on the crystal's structure and ground state.", "In our tests on oxides, the gap in r²SCAN with a U missed measured ones by 0.5 eV on average, and was about as often too wide as too narrow.", "r²SCAN+U can choose the wrong magnetic order, or give one to a crystal that really has none."], "caution": "The crystal's structure or ground state is in some doubt; see the notes after the results.", "structure": {"cell": {"a": 8.069, "b": 3.844, "c": 7.568}, "sites": [["Ba", "2a", 0, 0, 0], ["Y", "2c", 0, 0, 0.5], ["Fe", "2f", 0.25, 0.5, 0.255], ["Fe", "2f", 0.25, 0.5, 0.731], ["O", "2e", 0.25, 0, 0.3143], ["O", "2e", 0.25, 0, 0.6775], ["O", "2f", 0.25, 0.5, 0.0051], ["O", "4j", 0.0127, 0.5, 0.3126]], "relaxed_in": "r²SCAN+U (U = 2.5 eV on Fe)", "starting_structure": "a measured one from the Crystallography Open Database"}, "values": {"is_altermagnet": false, "largest_spin_moment_within_a_sphere_μB": 3.73}, "ground_state": {"method": "r²SCAN+U", "program": "dft", "energy_above_hull_meV_per_atom": 19, "magnetic_order": "antiferromagnetic"}, "notes_on_the_results": {"notes": ["In the calculated order, spins are opposed in all of the Fe1–Fe2 pairs at 3.60 Å and in all of the Fe1–Fe1 pairs at 3.84 Å. An element's sites are numbered as they come in the structure. The real crystal's pattern can be another.", "It isn't an altermagnet, since a translation takes one spin's atoms to the other's, which makes the two spins' bands the same at every k-point. None of the orders that were searched is one.", "The remaining notes are on the crystal's structure and ground state.", "The lowest calculated mixture of competing phases rests on the fitted energy of Fe, with which that metal's compounds are usually off by 0.1 eV for each of its atoms, and seldom by over 0.3. Alloys and other metal-rich compounds of Fe are left out in r²SCAN+U, and one of them might lower the mixture."]}}